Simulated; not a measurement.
{"material": "amorphous In₈₉W₁₁ oxide", "nominal_atomic_percent": {"In": 33.4, "O": 62.48, "W": 4.13}, "how_its_cells_were_made": "The learned potential PET-MAD-S 1.6 cooled 6 melts of about 98 atoms (starting temperature 3100 to 3500 K) at 69 to 76 K/ps, with its pressure corrected to DFT's, to 45% of their starting temperature, and then to 300 K in a few ps. VASP, in r²SCAN+rVV10 without spin, then relaxed each glass's atoms and volume at 0 K. Springs kept the hot anions from pairing. So fast a quench leaves more disorder than a real glass has, and the composition may really crystallise or unmix.", "cell": "Number 5 of 6. One cell's values scatter about the glass's.", "atoms_in_the_cell": {"In": 32, "O": 60, "W": 4}, "structure": {"method": "A learned potential's quench, last relaxed in r²SCAN+rVV10 by our DFT code.", "cubic_cell_side_angstrom": 10.717, "positions_angstrom": {"In": [[6.43, 6.99, 2.55], [3.29, 6.88, 4.94], [9.33, 2.21, 5.32], [10.46, 6.35, 9.25], [3.79, 9.77, 2.39], [8.64, 10.07, 3.23], [6.98, 1.31, 10.53], [4.23, 2.1, 7.31], [7.9, 10.25, 7.63], [0.78, 8.42, 3.14], [6.13, 8.52, 10.47], [0.66, 4.39, 2.1], [9.4, 9.96, 0.08], [1.58, 9.06, 10.67], [4.25, 2.49, 2.32], [2.63, 3.89, 4.63], [6.16, 4.89, 10.69], [7.28, 2.97, 7.78], [6.09, 1.23, 4.9], [9.17, 6.83, 1.32], [0.87, 4.23, 7.18], [3.46, 6.42, 8.23], [6.31, 4.53, 4.65], [9.67, 3.32, 10.06], [5.67, 8.68, 5.37], [0.87, 1.02, 2.22], [2.91, 0.19, 5.09], [8.58, 2.53, 2.25], [3.98, 0.89, 10.25], [3.63, 9.53, 7.89], [3.51, 6.3, 1.5], [0.76, 0.75, 7.99]], "O": [[5.32, 5.23, 1.85], [7.0, 8.47, 6.98], [9.9, 9.92, 7.22], [7.29, 2.64, 3.9], [3.86, 8.93, 4.32], [10.02, 9.2, 4.64], [9.59, 6.93, 5.66], [5.41, 6.73, 4.36], [8.04, 8.36, 2.21], [4.74, 0.07, 6.38], [3.59, 3.75, 8.44], [2.56, 5.67, 3.34], [8.56, 1.82, 9.07], [2.66, 8.18, 9.17], [7.78, 1.23, 6.45], [1.41, 7.83, 5.08], [0.37, 10.59, 9.8], [6.91, 10.07, 4.41], [8.67, 4.21, 5.73], [2.6, 0.05, 0.9], [4.09, 7.81, 6.75], [1.65, 5.43, 8.83], [7.63, 9.88, 9.7], [4.38, 0.81, 3.61], [6.94, 4.87, 8.71], [4.07, 5.52, 10.15], [2.69, 2.17, 5.87], [9.78, 3.95, 3.31], [2.86, 5.27, 6.34], [5.83, 3.04, 6.26], [7.87, 5.7, 3.64], [10.0, 5.18, 0.4], [4.92, 9.88, 9.52], [8.23, 0.56, 1.35], [9.85, 4.54, 8.34], [4.99, 8.23, 1.5], [5.35, 1.09, 1.12], [10.47, 2.49, 1.13], [4.59, 3.62, 3.97], [1.8, 10.35, 3.47], [6.73, 5.85, 6.32], [10.36, 7.96, 10.64], [5.61, 7.16, 8.86], [2.28, 8.04, 1.69], [9.75, 1.17, 3.62], [0.43, 7.49, 7.58], [3.52, 2.87, 0.33], [2.03, 2.78, 2.84], [2.88, 0.79, 8.45], [1.18, 2.92, 9.49], [8.59, 7.11, 8.56], [7.57, 3.33, 0.5], [0.08, 2.27, 6.8], [10.52, 9.83, 1.85], [5.69, 1.94, 8.94], [1.61, 9.92, 6.6], [1.99, 5.03, 0.68], [0.5, 4.76, 5.17], [7.19, 6.72, 0.42], [10.42, 6.48, 3.03]], "W": [[9.52, 5.46, 4.63], [2.58, 3.98, 9.92], [0.15, 8.61, 6.22], [7.04, 6.65, 7.85]]}}, "density": {"method": "The volume that VASP's r²SCAN+rVV10 gave after the learned potential's quench.", "known_error": "It was 4% from the measured density (root mean square) in 45 oxide glasses and dense films.", "g_per_cm3": 7.24}, "thermal_conductivity": {"method": "Calculated by the harmonic theory of Allen and Feldman, in r²SCAN+rVV10 without spin, by our plane-wave PAW DFT code. That relaxed the cell's atoms again at its volume, to 0.003 eV/Å, and found its force constants by perturbation theory, at 500 eV and Γ. They were interpolated to 4×4×4 wavevectors, with the long-ranged forces of the Born charges. A mode's diffusivity sums its couplings to the others by the heat flux, and we gave that sum's delta function a Gaussian's standard deviation of 1 meV, which is four spacings of the lower half of the modes. The modes have Bose–Einstein statistics, and the structure is frozen at every temperature. Anharmonicity, the long free paths of sound waves, any electrons' heat and a film's interfaces are left out.", "known_error": "It usually reads low, and it failed its check on films. For about 55 bulk oxide glasses at room temperature, it gave a median 0.8 of the measured value, and 0.65 to 1.1 for eight in ten. About a quarter of those were measured as diffusivities, which we multiplied by our own heat capacities. For 19 oxide and nitride films the median was 0.8 too, but that range was 0.5 to 1.6, and it predicted the changes between one laboratory's films no better than assuming none. In–Zn and In–Ga–Zn oxides read 0.45 to 0.75, and no oxide of Hf or Zr could be checked. Other temperatures are nearly unchecked, and the cold values can be much lower still, as Si₃N₄'s was at 100 K.", "at_300_k_w_per_m_k": 0.867, "along_x_y_and_z_at_300_k_w_per_m_k": [0.82, 0.837, 0.945], "by_temperature_w_per_m_k": {"100 K": 0.485, "150 K": 0.641, "200 K": 0.747, "250 K": 0.819, "300 K": 0.867, "400 K": 0.925, "500 K": 0.957, "600 K": 0.975}}, "dielectric_response": {"method": "Perturbation theory in r²SCAN+rVV10 by our DFT code, on a shifted 2×2×2 mesh, with the ions' part from the harmonic modes at Γ. One soft mode can dominate that part in a cell.", "known_error": "These weren't themselves checked against measurements. In 356 oxide cells both constants were a median 2% above those of a method in VASP, whose static constant erred by about 25% against measured oxides. That one was 1.6 to 1.8 times too high for five of nine films with much La or Zr, and only 0.4 to 0.6 of the four highest measured constants, those of Nb₂O₅, SrTa₂O₆, LaLuO₃ and a bismuth borate.", "electronic_dielectric_constant": 4.72, "static_dielectric_constant": 21.2, "mean_born_charges_e": {"In": 3.42, "O": -2.25, "W": 6.44}}, "run_times": ["r²SCAN+rVV10 relaxation, perturbation theory with a field and Allen–Feldman sums in our DFT code (96 atoms): 553 s on 16 vCPUs (AMD EPYC)."]}